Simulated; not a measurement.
{"formula": "Al(HPO4)(H2PO4)·H2O", "space_group": "P2_1/c", "property": "Bader charges", "method": {"name": "r²SCAN+rVV10, with Bader's analysis of the density", "program": "our DFT code", "known_error": "In our tests on over 100 crystals, our DFT code's and VASP's mean charges of an element differed by 0.01 e in the median, and by about 0.3 e at most, in perchlorates, where our DFT code's match a calculation with all the electrons."}, "notes": ["Sites are numbered by element in the order of the structure's list, and are given only where an element's atoms differ by 0.05 e or more.", "A Bader charge is not an oxidation state: in a salt it's usually smaller, and in an alloy it also counts how the atoms share the space.", "Our own script averages the atoms' charges, and gives any maximum of the density on a bond between two like atoms of a non-metal or metalloid to those atoms.", "The remaining notes are on the crystal's structure and ground state.", "The gap in r²SCAN+rVV10 is typically 20 to 30% too narrow, by our tests."], "values": {"mean_charges_e": {"Al": 2.63, "H": 0.66, "P": 3.91, "O": -1.53}, "charges_of_unlike_sites_e": {"O1": -1.62, "O2": -1.61, "O3": -1.6, "O4": -1.33, "O5": -1.62, "O6": -1.45, "O7": -1.44, "O8": -1.6, "O9": -1.47}, "mean_basin_volumes_Å3": {"Al": 3.1, "H": 1.5, "P": 2.7, "O": 15.2}}, "structure": {"cell": {"a": 7.753, "b": 9.117, "c": 9.281, "beta": 111.02}, "sites": [["Al", "4e", 0.1299, 0.2167, 0.435], ["H", "4e", 0.1187, 0.0902, 0.1365], ["H", "4e", 0.2326, 0.6144, 0.2389], ["H", "4e", 0.2585, 0.0371, 0.0632], ["H", "4e", 0.373, 0.7023, 0.5787], ["H", "4e", 0.442, 0.6445, 0.9283], ["P", "4e", 0.1331, 0.6193, 0.8667], ["P", "4e", 0.3785, 0.1023, 0.7668], ["O", "4e", 0.0306, 0.6518, 0.9732], ["O", "4e", 0.0818, 0.7184, 0.7265], ["O", "4e", 0.117, 0.0422, 0.3203], ["O", "4e", 0.1537, 0.103, 0.0454], ["O", "4e", 0.2844, 0.2016, 0.8439], ["O", "4e", 0.3498, 0.5641, 0.2932], ["O", "4e", 0.3425, 0.6564, 0.9702], ["O", "4e", 0.3395, 0.1378, 0.5982], ["O", "4e", 0.4065, 0.6134, 0.6463]], "relaxed_in": "r²SCAN+rVV10", "starting_structure": "a calculated one from the Materials Project"}, "ground_state": {"method": "r²SCAN+rVV10", "program": "our DFT code", "energy_above_hull_meV_per_atom": 0, "magnetic_order": "none"}, "run_times": {"this_property": ["Our DFT code, r²SCAN+rVV10 single point with Bader charges (68 atoms, 72 k-points): 48 s on 16 vCPUs (AMD EPYC)."]}}